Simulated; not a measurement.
{"formula": "Zr2ON2", "space_group": "P1", "property": "spin–orbit splittings at the band edges", "method": {"name": "r²SCAN with spin–orbit coupling", "program": "dft", "known_error": "In our tests on 11 semiconductors with no atom heavier than tellurium, r²SCAN's split-off energies were typically 5% under the measured ones (in Carrier and Wei, arXiv:cond-mat/0403409), while its gaps are usually too narrow, and its spin splittings have had only one test against measurement (Sakano et al., arXiv:1205.3005)."}, "notes": ["The bands, and so the gap, were made self-consistent with spin–orbit coupling, with no atom moved.", "Coordinates of k are in the reciprocal axes of the conventional cell.", "The remaining notes are on the crystal's structure and ground state.", "The gap in r²SCAN is typically 20 to 30% too narrow, by our tests."], "caution": "The crystal's structure or ground state is in some doubt; see the notes after the results.", "structure": {"cell": {"a": 8.763, "b": 8.788, "c": 8.795, "alpha": 109.5, "beta": 109.29, "gamma": 109.51}, "sites": [["Zr", "1a", 0, 0, 0], ["Zr", "1a", 0.002, 0.4952, 0.5029], ["Zr", "1a", 0.0399, 0.7778, 0.3291], ["Zr", "1a", 0.2203, 0.7395, 0.0376], ["Zr", "1a", 0.2459, 0.0341, 0.7829], ["Zr", "1a", 0.2531, 0.5277, 0.2779], ["Zr", "1a", 0.2827, 0.3107, 0.5378], ["Zr", "1a", 0.4676, 0.288, 0.2529], ["Zr", "1a", 0.4974, 0.0606, 0.5712], ["Zr", "1a", 0.5077, 0.5575, 0.0726], ["Zr", "1a", 0.5465, 0.7755, 0.821], ["Zr", "1a", 0.7257, 0.2509, 0.0369], ["Zr", "1a", 0.7554, 0.5294, 0.7891], ["Zr", "1a", 0.7674, 0.029, 0.2883], ["Zr", "1a", 0.7925, 0.8126, 0.5381], ["Zr", "1a", 0.9731, 0.2874, 0.7567], ["O", "1a", 0.2639, 0.9915, 0.024], ["O", "1a", 0.2871, 0.581, 0.5633], ["O", "1a", 0.4755, 0.9743, 0.7674], ["O", "1a", 0.4808, 0.8088, 0.0516], ["O", "1a", 0.5341, 0.2907, 0.5153], ["O", "1a", 0.7087, 0.0187, 0.5115], ["O", "1a", 0.7177, 0.2673, 0.3068], ["O", "1a", 0.9828, 0.7674, 0.058], ["N", "1a", 0.0173, 0.7601, 0.562], ["N", "1a", 0.0239, 0.2574, 0.5221], ["N", "1a", 0.0281, 0.0765, 0.8017], ["N", "1a", 0.2131, 0.2559, 0.258], ["N", "1a", 0.2237, 0.4871, 0.0161], ["N", "1a", 0.2514, 0.0681, 0.5553], ["N", "1a", 0.3017, 0.8035, 0.3201], ["N", "1a", 0.4954, 0.2976, 0.0183], ["N", "1a", 0.5122, 0.5191, 0.8178], ["N", "1a", 0.5281, 0.5617, 0.3354], ["N", "1a", 0.742, 0.7558, 0.7438], ["N", "1a", 0.7595, 0.2963, 0.8268], ["N", "1a", 0.7892, 0.7943, 0.2727], ["N", "1a", 0.7936, 0.0396, 0.0587], ["N", "1a", 0.9803, 0.494, 0.2456], ["N", "1a", 0.9938, 0.5454, 0.757]], "relaxed_in": "r²SCAN", "starting_structure": "a calculated one from the Materials Project"}, "values": {"r²SCAN_gap_without_the_coupling_eV": 2.05, "r²SCAN_gap_with_the_coupling_eV": 2.05, "valence_top_at": "near k = (0.42, −0.42, 0.37)", "conduction_bottom_at": "Γ", "valence_spin_splitting_meV": 6, "valence_spin_splitting_coefficient_α_eV_Å": "under 0.05", "conduction_spin_splitting_meV": 0, "conduction_spin_splitting_coefficient_α_eV_Å": "under 0.05"}, "ground_state": {"method": "r²SCAN", "program": "dft", "energy_above_hull_meV_per_atom": 6, "magnetic_order": "none"}, "notes_on_the_results": {"notes": ["Without the coupling, neither edge is a threefold level that lies clear of the other bands, so no split-off energy is given.", "Spins at the valence edge: the band's two branches lie 6.3 meV apart. The edge lies 0.131 Å⁻¹ from the zone-boundary point k = (0.5, −0.5, 0.5), where time reversal makes them meet, and 4.8 meV higher than the band there. Near that point they have no splitting that is linear in k, or one with a coefficient under 0.05 eV Å. The fit gives about 0.044, which is too small to be resolved here.", "Spins at the conduction edge: the band's two branches lie within 1 meV of each other. Near Γ they have no splitting that is linear in k, or one with a coefficient under 0.05 eV Å. The fit gives about 0.015, which is too small to be resolved here.", "The remaining notes are on the crystal's structure and ground state.", "The crystal lies 6 meV per atom above another structure of this formula, one from the Materials Project in space group P1 too but with its atoms arranged differently."]}, "run_times": {"this_property": ["r²SCAN+SOC single point with band energies (40 atoms, 3×3×3 k-mesh, with a search for the band edges over many further k-points): 5.7 min on 16 vCPUs (Intel Xeon)."]}}